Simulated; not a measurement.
{"formula": "In2O3", "space_group": "Ia-3", "property": "point defect", "of": {"defect": "Cu on In's site", "site": ["In", "8a", 0, 0, 0]}, "method": {"name": "DD-RSH-CAM supercell at one k-point, with the atoms relaxed from where r²SCAN left them after a search in PBEsol, and corrected for its size", "program": "VASP 6.6.1, with our DFT code for the band gap and the permittivities, and pydefect 0.10.1 for the correction", "known_error": "Only four levels of V to Ni in semiconductors were checked, which were 0.5 eV from measured ones on average and up to 1.2; those tests had no relaxation in the hybrid. This method failed a later check on 3d metals on a host atom's site, though it would have passed without the cases in Ge. It missed 4 of 13 measured levels, and we allowed at most a fifth. With each missed one put at a band edge, it was off by 27% of the gap on average, and a guess of mid-gap by 28%. That leaves out 32 more, which it hadn't settled or hadn't been run for. Of the 8 in hosts other than Ge it missed 1, and was off by 19%, against that guess's 23%."}, "notes": ["Where Cu has a partly filled d or f shell, its levels are less sure, since its starting structures and spins come from semilocal functionals, and a hybrid too can misplace such a shell.", "Each charge's spin was chosen at a k-point that splits degenerate levels, and in PBEsol unless another came close there, so a higher one may be the true one. Only the nearest neighbours are listed, so longer bonds may be left out. An element's sites are numbered in the order in which the structure lists them.", "The remaining notes are on the crystal's structure and ground state.", "The gap of an oxide of Zn, Cd, In or tetravalent Sn in r²SCAN is often half the real one."], "caution": "Some of these results are doubtful; see the notes after them.", "values": {"stable_charges": null, "transition_levels": null}, "structure": {"cell": {"a": 10.158}, "sites": [["In", "8a", 0, 0, 0], ["In", "24d", 0.2839, 0, 0.25], ["O", "48e", 0.0954, 0.1402, 0.6321]], "relaxed_in": "r²SCAN", "starting_structure": "a measured one from the Crystallography Open Database"}, "ground_state": {"method": "r²SCAN", "program": "our DFT code", "energy_above_hull_meV_per_atom": 0, "magnetic_order": "none"}, "notes_on_the_results": {"notes": ["Charges from +2 to −4 were calculated, in a supercell of 80 atoms whose images lie 10.2 Å apart. There, at one mean-value k-point, away from Γ, VASP relaxed 70 defect structures with PBEsol, and then, with r²SCAN, the best at each charge that the defect held. A relaxation stops, often at its first step in the second functional, once it is predicted to gain under 4 meV more in the first or 8 meV in the second, and that gain is counted. One that runs out of steps may have up to 50 meV left. The size correction (after Kumagai and Oba) uses a static permittivity of 10.5. Each of two sites of In had its own search through the charges. The numbers here are for the site In1, on which the defect costs least in r²SCAN, to within 0.05 eV, at a charge of 0.", "The defect's levels aren't settled, since at a charge of −2 a run didn't finish or didn't settle. The study goes on without counting those runs of the defect, so none of the numbers below is settled. That leaves no calculated state at a charge of −2, though one there may be stable. It may lie far lower, so any formation energy below may be far too high, and any charge beyond those that were calculated is a guess.", "VASP then relaxed the perfect cell and five of the defect's structures in DD-RSH-CAM, on the same lattice. The perfect cell's atoms moved by up to 0.02 Å, which gained 0.05 eV, and the defect's structures were given the same moves beforehand. The valence-band top is the perfect cell's highest level, moved by r²SCAN's step from its k-point to the true top. The gap of 3.70 eV is DD-RSH-CAM's by our DFT code on r²SCAN's structure, plus the 0.01 eV by which relaxing widened it at the cell's k-point. DD-RSH-CAM's share of exact exchange falls from 100% at short range to 23% at long range, which is the inverse of the crystal's electronic permittivity, and is half way between at 0.3 Å.", "As the Fermi level rises through the gap, the defect's charge goes from +1 to 0, then −1. (+1/0) lies 1.11 eV above the valence-band top and 2.58 eV below the conduction-band bottom. (0/−1) lies 1.85 eV above the valence-band top and 1.85 eV below the conduction-band bottom.", "Counting from the valence-band top, the study from r²SCAN's energies, in HSE06's gap of 2.6 eV, has (+2/+1) at 0.41 eV; (+1/0) at 0.77 eV; (0/−1) at 2.39 eV. That puts (+2/+1) 2.19 eV, (+1/0) 1.82 eV and (0/−1) 0.20 eV below HSE06's conduction-band bottom.", "At a charge of −1, with one unpaired electron and 89% of the atoms' spin on one Cu, it has 6 O at 2.08 to 2.28 Å, where In had 6 O at 2.18 Å. At a charge of 0, with two unpaired electrons and 61% of the atoms' spin on one Cu, it has 6 O at 2.04 Å, where In had 6 O at 2.18 Å. At a charge of +1, with one unpaired electron and 69% of the atoms' spin on one Cu and one O, it has 6 O at 1.95 to 2.06 Å, where In had 6 O at 2.18 Å.", "In DD-RSH-CAM some of the charge is in a band at a charge of −4, so that state is left out.", "The defect's own relaxation in DD-RSH-CAM gained 0.11 eV at +2, 0.51 eV at +1, 0.02 eV at 0 and 0.05 eV at −1.", "At a charge of −1 the defect can capture a hole from the valence-band top, which frees 1.85 eV. Its luminescence isn't settled, since its levels aren't, so these numbers are only for information. The atoms then move, by 2.1 amu^½ Å in mass-weighted distance, and give 0.94 eV to phonons, so the emission peaks at 0.90 eV. Of that relaxation, 0.26 eV is the correction for the cell's size, mostly for the ions' polarisation beyond it. The motion and its forces are only those within the cell. By the forces that set off that motion, the phonons' mean energy is 46 meV, and so the Huang–Rhys factor is 21. That makes the band 0.49 eV wide at half its height in the cold, and 0.58 eV at 300 K. The two states' parabolas cross 0.22 eV up, which is the classical barrier to capture without light. Any error in DD-RSH-CAM's gap passes into these energies.", "The levels on the other site are only for information, and are from r²SCAN's energies, counted from HSE06's valence-band top. On In2 it costs 0.20 eV more in mid-gap, and has (+2/+1) at 0.64 eV; (+1/0) at 0.89 eV; (0/−1) at 2.05 eV.", "No functional gave this defect settled charges or levels, so there are none to compare.", "Across a series of dopants on In's site in this crystal, r²SCAN and HSE06 mostly agree on the trend of the levels that both give as values. Among 13 dopants, 40 pairs of those levels have the same charges and lie at least 5% of the gap apart in some functional, and both put 38 of these pairs in the same order. That leaves out any level that one of them doesn't settle, on which they may agree less. On whether a dopant can turn positive, negative, both or neither anywhere in the gap, they agree for 12 of the 14 whose stable charges both give. DD-RSH-CAM has too few of those levels to be compared."]}, "run_times": {"this_property": ["Our DFT code, r²SCAN DFPT permittivity and Born charges with their ground state (40 atoms, 3×3×3 k-mesh, further k-points of its own for the field's response): 66 s on 16 vCPUs (AMD EPYC).", "Our DFT code, RPA@r²SCAN dielectric matrix at one q-point with its ground state (40 atoms, 1 k-point, 2,186 empty bands, 100 eV screening cutoff): 75 s on 16 vCPUs (AMD EPYC).", "Our DFT code, DD-RSH-CAM single point (40 atoms, 3×3×3 k-mesh): 2.2 min on 16 vCPUs (AMD EPYC).", "Our DFT code, DD-RSH-CAM's screened stand-in single point with band energies (40 atoms, 3×3×3 k-mesh, bands at 4 k-points): 3.5 min on 32 vCPUs (AMD EPYC).", "Our DFT code, r²SCAN single point (40 atoms, 3×3×3 k-mesh): 7 s on 4 vCPUs (AMD EPYC).", "Our DFT code, HSE06 single point with band energies (40 atoms, 3×3×3 k-mesh, bands at 4 k-points): 1.7 min on 32 vCPUs (AMD EPYC).", "Our DFT code, r²SCAN single point with band energies (40 atoms, 32 k-points, bands at 4 k-points): 18 s on 4 vCPUs (AMD EPYC).", "Our DFT code, r²SCAN DFPT Γ-point phonons, permittivity and Born charges with their ground state (40 atoms, 3×3×3 k-mesh, further k-points of its own for the field's response): 2.6 min on 16 vCPUs (AMD EPYC).", "pydefect, finite-size charge corrections, 68 runs: 2 to 4 s each on 4 vCPUs (AMD EPYC), summing to 2.9 min.", "Its runs, timed or not, include those on the perfect crystal, and the semilocal search for the defect's structures."]}}